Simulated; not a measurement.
{"formula": "C17H10AgF5N4O2", "space_group": "P-1", "property": "refractive index and optical absorption", "method": {"name": "r²SCAN+rVV10 by independent particles, moved to HSE06's gap, without excitons, local fields, phonons or spin–orbit coupling", "program": "dft", "known_error": "In our tests on 54 crystals with direct gaps over 1.2 eV, it missed the refractive index measured below the gap by 3% on average, while Abbe numbers were about a quarter too high, and absorption near the edge was often only half the measured."}, "notes": ["Local fields would lower the index and the absorption most for light polarised perpendicular to its layers. In our tests on four layered semiconductors, that index less the one within the layers was 0.2 to 0.6 too high, so a large birefringence may be half the real one, and a small one many times too small or of the wrong sign.", "The onsets share the error of HSE06's gap. In our tests on 80 compounds of Cu or Ag, HSE06 missed the measured gap by 0.35 eV on average, and was usually too narrow.", "Coordinates of k are in the reciprocal axes of the conventional cell.", "The remaining notes are on the crystal's structure and ground state.", "r²SCAN+rVV10 puts Cu's and Ag's filled d levels too high, so such a compound's gap is typically 0.6 to 1.1 eV too narrow, and can close."], "structure": {"cell": {"a": 5.419, "b": 10.325, "c": 14.999, "alpha": 73.44, "beta": 87.53, "gamma": 83.77}, "sites": [["Ag", "2i", 0.1696, 0.0417, 0.3881], ["C", "2i", 0.0252, 0.3615, 0.0094], ["C", "2i", 0.0862, 0.3774, 0.5635], ["C", "2i", 0.1164, 0.5436, 0.4143], ["C", "2i", 0.1485, 0.586, 0.9347], ["C", "2i", 0.1706, 0.446, 0.9452], ["C", "2i", 0.1985, 0.6913, 0.6297], ["C", "2i", 0.2061, 0.4204, 0.4769], ["C", "2i", 0.2249, 0.811, 0.8236], ["C", "2i", 0.2452, 0.7846, 0.1863], ["C", "2i", 0.2658, 0.8386, 0.2726], ["C", "2i", 0.3011, 0.6755, 0.8659], ["C", "2i", 0.3329, 0.884, 0.0961], ["C", "2i", 0.3813, 0.8855, 0.7575], ["C", "2i", 0.4024, 0.6062, 0.6146], ["C", "2i", 0.4236, 0.3395, 0.4525], ["C", "2i", 0.4633, 0.3718, 0.1621], ["C", "2i", 0.4715, 0.2004, 0.498], ["O", "2i", 0.08, 0.9152, 0.2852], ["O", "2i", 0.4632, 0.8029, 0.3149], ["N", "2i", 0.1585, 0.8212, 0.5805], ["N", "2i", 0.3246, 0.8751, 0.516], ["N", "2i", 0.3231, 0.298, 0.2274], ["N", "2i", 0.4028, 0.1686, 0.2685], ["H", "2i", 0.044, 0.2542, 0.0147], ["H", "2i", 0.0468, 0.8599, 0.8379], ["H", "2i", 0.0566, 0.6565, 0.6818], ["H", "2i", 0.157, 0.2856, 0.6151], ["H", "2i", 0.2029, 0.5757, 0.3463], ["H", "2i", 0.298, 0.4028, 0.9012], ["H", "2i", 0.3311, 0.9921, 0.7233], ["H", "2i", 0.3444, 0.1475, 0.5498], ["H", "2i", 0.3818, 0.4746, 0.1303], ["H", "2i", 0.4188, 0.4997, 0.6534], ["F", "2i", 0.0109, 0.7606, 0.173], ["F", "2i", 0.1768, 0.9978, 0.0734], ["F", "2i", 0.3426, 0.8285, 0.0251], ["F", "2i", 0.3918, 0.665, 0.1962], ["F", "2i", 0.4409, 0.0831, 0.8937]], "relaxed_in": "r²SCAN+rVV10", "starting_structure": "a measured one from the Crystallography Open Database"}, "values": {"refractive_index_at_long_wavelengths": 1.81, "electronic_permittivity": 3.27, "refractive_index_at_589_nm": 1.89, "refractive_index_at_589_nm_by_polarisation": {"at 37° from c": 1.57, "at 39° from b": 1.97, "at 36° from a": 2.08}, "birefringence_at_long_wavelengths": 0.422, "birefringence_at_589_nm": 0.507, "abbe_number": 12, "onset_of_direct_absorption_at_1_per_μm_eV": 3.02, "onset_above_band_gap_eV": 0.2, "onset_of_direct_absorption_at_10_per_μm_eV": 3.5, "direct_absorption_at_589_nm_per_μm": 0, "efficiency_of_an_ideal_solar_cell_0.5_μm_thick_by_direct_absorption_percent": 4.4}, "ground_state": {"method": "r²SCAN+rVV10", "program": "dft", "energy_above_hull_meV_per_atom": 345, "magnetic_order": "none"}, "notes_on_the_results": {"notes": ["Every transition is moved up by 1.13 eV, which makes the least direct gap 2.82 eV, as in HSE06. That is also its band gap.", "The transition across r²SCAN+rVV10's least direct gap, at the zone-boundary point k = (0.5, 0, 0), is weak: its Kane energy 2|p|²/m is 0.01 eV, as a mean over polarisations. The first transition at that point whose mean Kane energy is 1 eV or more lies 1.25 eV higher.", "Some polarisation reaches 1 per μm at 3.00 eV, and at 3.52 eV all of them do, a spread of 0.51 eV. The first polarisation lies at 29° from b and the last at 37° from a, 83° apart.", "Up to 10 eV, the mean ε₂, smoothed by 0.1 eV, has peaks of 5.5 at 4.3 eV, 3.1 at 6.7 eV and 2.9 at 7.2 eV.", "Sunlight (AM1.5G) offers 2.9 mA/cm² above the band gap of 2.82 eV, of which a film 500 nm thick on a mirror, with no reflection at its front, absorbs 1.9. With only the radiative loss of a perfect absorber with that gap, a film's efficiency would be 4.4%.", "The remaining notes are on the crystal's structure and ground state.", "Its volume ends 7% smaller than in the measured structure from which it began. The calculation leaves out thermal and zero-point expansion."]}, "run_times": {"this_property": ["HSE06 single point with band energies (78 atoms, 8 k-points, bands at 4 k-points): 32 s on 32 vCPUs (AMD EPYC).", "r²SCAN+rVV10 single point with independent-particle optics (78 atoms, 30 k-points, 355 bands, k·p interpolation between the k-points): 99 s on 16 vCPUs (AMD EPYC).", "r²SCAN+rVV10 single point with independent-particle optics (78 atoms, 30 k-points, 1 k-point for the optics, 102 empty bands): 70 s on 16 vCPUs (AMD EPYC).", "Together these used 62 vCPU-minutes."]}}